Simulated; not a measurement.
{"formula": "Zn3GaAlSe6", "space_group": "R3", "property": "surface energy and band edges", "of": {"face": "(1 0 -1 1)", "terminations": ["Se, with Zn at 0.60 Å beneath it as cut", "Se, with Zn at 0.33 Å and Se at 1.02 Å beneath it as cut"]}, "method": {"name": "r²SCAN on a slab", "program": "dft"}, "notes": ["The cut breaks 4.3 Zn–Se (2.37 to 2.52 Å) and 2.2 Ga–Se (2.42 Å) bonds per nm², for the two new faces together.", "The slab's two sides differ, so its energy and stress are their means, and any pair of numbers is in the order of the terminations.", "The slab is bare and stoichiometric. A learned potential (PET-OMat) chose its cut.", "The remaining notes are on the crystal's structure and ground state.", "The gap in r²SCAN is typically 20 to 30% too narrow, by our tests."], "caution": "Some of these results are doubtful; see the notes after them.", "values": {"mean_surface_energy_J_per_m2": null, "ionisation_energy_eV": null, "electron_affinity_eV": null}, "structure": {"cell": {"a": 6.867, "c": 19.354}, "sites": [["Zn", "9b", 0.0057, 0.3154, 0], ["Ga", "3a", 0, 0, 0.1647], ["Al", "3a", 0, 0, 0.5006], ["Se", "3a", 0, 0, 0.2907], ["Se", "3a", 0, 0, 0.6261], ["Se", "3a", 0, 0, 0.9478], ["Se", "9b", 0.0005, 0.3363, 0.127]], "relaxed_in": "r²SCAN", "starting_structure": "a calculated one, made by putting other elements into a structure from the Materials Project or the Crystallography Open Database and relaxing it with the learned potential PET-OMat", "slab": {"atoms": 33, "thickness_A": 17.1, "surface_cell": {"a": 6.87, "b": 7.57, "gamma": 117.0}}}, "ground_state": {"method": "r²SCAN", "program": "dft", "energy_above_hull_meV_per_atom": 22, "magnetic_order": "none"}, "notes_on_the_results": {"notes": ["As cut, the slab has an electric field inside, from a polar cut or from charge that passes between its sides, and it wasn't relaxed. Another termination of this face needn't have one. Such a field tilts a slab's levels, and makes its energy depend on its thickness. So its figures are unreliable, and none is given as a value."], "on_the_method": {"known_error": "None applies, since it gives no value."}}, "run_times": {"this_property": ["The learned potential PET-OMat, first guess at the structure, which DFT may not use (11 atoms): 9 s on 4 vCPUs (AMD EPYC).", "The learned potential PET-OMat, screening and relaxations of candidate slabs, 4 runs (at most 128 atoms): from 63 s (1 face) to 6.3 min (13 faces) on 16 vCPUs (AMD EPYC), summing to 10 min.", "r²SCAN single point, 23 runs: from 18 s (33 atoms, 6 k-points, cell with vacuum) to 11 min (132 atoms, 20 k-points, cell with vacuum) on 16 vCPUs (AMD EPYC), summing to 39 min.", "r²SCAN single point, 7 runs: from 16 s (11 atoms, 42 k-points) to 71 s (22 atoms, 32 k-points) on 4 vCPUs, summing to 4.2 min.", "r²SCAN relaxation in a fixed cell, 7 runs (cell with vacuum): from 29 s (33 atoms, 6 k-points, 6 steps) to 4.2 min (132 atoms, 4 k-points, 6 steps) on 16 vCPUs (AMD EPYC), summing to 11 min.", "r²SCAN single point with band energies, 3 runs (6 k-points, cell with vacuum): from 52 s (55 atoms, bands at 17 k-points) to 8.2 min (132 atoms, bands at 14 k-points) on 16 vCPUs (AMD EPYC), summing to 11 min.", "r²SCAN single point with band energies, 2 runs (11 atoms, bands at 1 k-point): 8 s (3×3×3 k-mesh) and 10 s (50 k-points) on 4 vCPUs (AMD EPYC).", "HSE06 single point with band energies (11 atoms, 50 k-points, bands at 2 k-points): 36 s on 16 vCPUs (AMD EPYC).", "HSE06 single point, 3 runs (4 k-points, cell with vacuum): from 75 s (33 atoms) to 15 min (88 atoms) on 16 vCPUs (AMD EPYC), summing to 17 min.", "Together these used 24 vCPU-hours.", "These runs were for 7 cuts of its faces together."]}}